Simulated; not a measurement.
{"formula": "Sc5Se8", "space_group": "C2/m", "property": "relaxed structure and formation energy", "method": {"name": "r²SCAN+rVV10", "program": "dft", "known_error": "On compounds with a large volume per atom in our tests, it missed measured formation enthalpies by 0.06 eV per atom and volumes by 1.7% on average. Its competing phases and elements may have used any of our builds. Put on one zero, their energies agreed within 0.13 meV per atom in nine of ten, but about one magnetic run in fifty ended in another state."}, "notes": ["A learned potential took the relaxation's first steps, and DFT finished it. No distortion of lower symmetry was looked for, except any that an order of spins or orbitals brings, so the crystal may be unstable against one.", "The hull is built from a list of measured and predicted phases of these elements, in the same method. Most of those were relaxed by a learned potential and then loosely by DFT, which in a few left the potential's cell as it was.", "In our tests the cohesive energies of 22 transition metals missed by 0.4 eV per atom on average, and a compound carries its elements' errors in proportion.", "The states at the Fermi level are averaged over about 0.1 eV.", "A label such as Sc1 counts that element's sites, in the structure's order.", "The formation energy is relative to hcp Sc (ferromagnetic in r²SCAN+rVV10, unlike the real metal; the moments lower that metal by about 40 meV per Sc atom) and trigonal Se.", "Our list of phases has no other structure of this formula, so none was compared."], "values": {"formation_energy_eV_per_atom": -1.822, "energy_above_hull_meV_per_atom": 78, "cohesive_energy_eV_per_atom": 5.11, "band_gap_eV": 0.0, "states_at_fermi_level_per_eV_per_atom": 0.36, "unenhanced_sommerfeld_coefficient_mJ_per_K2_per_mol_of_atoms": 0.84, "density_g_per_cm3": 4.47, "volume_Å3_per_atom": 24.46, "magnetic_order": "none", "dimensions_of_bonding": 3, "is_polar": false, "nearest_neighbours_Å": {"Sc–Se": 2.6}, "neighbours": {"Sc1": "6 Se (4 at 2.68 and 2 at 2.69 Å) and 2 Sc at 3.35 Å [ScSe₆ octahedron, angles 87 to 93°]", "Sc2": "6 Se (2 at 2.65, 2 at 2.71 and 2 at 2.72 Å) [ScSe₆ octahedron, angles 85 to 92°]", "Sc3": "6 Se (1 at 2.60, 2 at 2.67 and 3 at 2.76 Å) and 1 Sc at 3.35 Å [ScSe₆ octahedron, angles 84 to 97°]", "Se1": "4 Sc (1 at 2.69, 2 at 2.72 and 1 at 2.76 Å)", "Se2": "3 Sc (1 at 2.60 and 2 at 2.65 Å)", "Se3": "4 Sc at 2.67 to 2.76 Å"}, "lowest_mixture_of_other_formulas": [{"formula": "Sc2Se3", "space_group": "Fddd", "share_of_atoms": 0.962, "formation_energy_eV_per_atom": -1.976, "structure_is_from": "the Materials Project"}, {"formula": "Se", "share_of_atoms": 0.038}], "energy_above_that_mixture_meV_per_atom": 78}, "structure": {"cell": {"a": 12.549, "b": 7.672, "c": 9.024, "beta": 132.95}, "sites": [["Sc", "2a", 0, 0, 0], ["Sc", "4h", 0, 0.2607, 0.5], ["Sc", "4i", 0.2708, 0, 0.0075], ["Se", "4i", 0.0261, 0, 0.3217], ["Se", "4i", 0.4544, 0, 0.6628], ["Se", "8j", 0.2102, 0.2401, 0.1696]], "relaxed_in": "r²SCAN+rVV10", "before_relaxation": {"source": "a calculated one from the Alexandria database", "space_group": "C2/m", "cell": {"a": 12.792, "b": 7.7, "c": 9.142, "beta": 133.39}, "sites": [["Sc", "2a", 0, 0, 0], ["Sc", "4h", 0, 0.261, 0.5], ["Sc", "4i", 0.2692, 0, 0.0075], ["Se", "4i", 0.0252, 0, 0.3208], ["Se", "4i", 0.4567, 0, 0.6634], ["Se", "8j", 0.2105, 0.24, 0.169]]}}, "notes_on_the_results": {"notes": ["Through its 6 Se, Sc1 shares faces with 2 Sc, and corners with 12 Sc (Sc–Se–Sc 129 to 133°). Through its 6 Se, Sc2 shares edges with 6 Sc, and corners with 4 Sc (Sc–Se–Sc 131 to 133°). Through its 6 Se, Sc3 shares a face with 1 Sc, edges with 6 Sc, and corners with 2 Sc (Sc–Se–Sc 129°).", "The relaxed crystal is itself among the listed phases, one from Alexandria.", "No lower state came from starting with parallel spins."]}, "run_times": {"relaxation_and_ground_state": ["The learned potential PET-MAD, first guess at the structure, which DFT may not use (13 atoms): 13 s on 4 vCPUs (AMD EPYC).", "r²SCAN+rVV10 single point, 5 runs (13 atoms): from 16 s (96 k-points, light settings) to 63 s (294 k-points) on 4 vCPUs, summing to 2.9 min.", "r²SCAN+rVV10 relaxation (13 atoms, 5×5×5 k-mesh, 5 steps): 74 s on 4 vCPUs (Intel Xeon Platinum 8259CL).", "r²SCAN+rVV10 single point with band energies (13 atoms, 150 k-points, bands at 206 k-points): 64 s on 4 vCPUs (AMD EPYC 9R45).", "Together these used 22 vCPU-minutes."]}}